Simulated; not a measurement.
{"film": "amorphous SiO₂ with one OH group to six Si", "guest": "Ti", "charge": "0", "method": "Plane-wave PAW DFT in our DFT code, at Γ, in fixed periodic cells with one added atom of the guest. Many starts were proposed by a learned potential, and r²SCAN found every structure here, with a cutoff of 330 eV, coarse grids and a held total spin. Energies are single points at those structures, with a free spin and the program's search for lower electronic states, in r²SCAN, r²SCAN+rVV10 and PBEsol at 570 eV, and in HSE06 and DD-PBE0 at 510 eV. (The cutoffs are smooth, and the program's warnings quote their upper ends, 10% higher.) Another method may prefer another site, spin or path than r²SCAN's. DD-PBE0 is PBE0 with 1/ε∞ of exact exchange, here 0.47. A full shell with a wide gap was tested for a magnetic state only in r²SCAN. There is no spin–orbit coupling, and no thermal or zero-point term. A cell's highest filled and lowest empty Kohn–Sham levels are given where they lie at the guest, shifted for its images, which can put them outside the gap.", "cells": "The film is modelled by 5 periodic cells, with no surface, which were chosen from 12 for a low energy and a wide gap. Each was built from chosen groups, with no dangling bond, by Wooten, Winer and Weaire's bond switching on our own rough springs, at a chosen 2.15 g/cm³, so its chemistry is assumed, and a deposited film has more defects. The learned potential PET-MAD-S 1.6 then relaxed each, with or without a brief anneal, and kept whichever of 60 or more local disturbances lowered it, and r²SCAN+rVV10 relaxed it to zero stress. This record uses 3 of them.", "check_against_measurements": "This film and charge haven't been checked. In the method's main check, which it missed, singly charged ions' barriers in SiO₂ and As₂Se₃ were about a quarter too low. Six looser comparisons were from 56% too low to 31% too high, and four disputed or doubtful measurements were missed by factors of 2 to 9.", "known_errors": "Cells' barriers scatter by a median 21% of their mean. A missed chain leaves a barrier too high, and a missed site too low. Searched twice as hard from another seed, 11 barriers under 2.8 eV moved by a mean of 7% (37% at worst). Higher ones are usually too high: 11 moved by a mean of 12% (39% at worst), mostly downwards. The RPA, at r²SCAN's structures, differed from 113 full shells' barriers by a mean of 4%, and VASP's r²SCAN from 14 barriers by 1%. In cells four times as large, 9 barriers at charge +1 moved by a mean of 1.4%, and 3 other saddles weren't found again. Real films have rarer and deeper traps, and other defects, than a few small cells do.", "film_alone": {"atoms_in_a_cell": {"Si": 36, "O": 75, "H": 6}, "density_g_per_cm3": 2.2, "r²SCAN_permittivity_at_Γ_as_a_median_of_three_cells": {"static": 3.94, "optical": 2.13}, "gap_at_Γ_eV": {"r²SCAN": 6.36, "r²SCAN+rVV10": 6.23, "PBEsol": 5.64, "HSE06": 7.5, "DD-PBE0": 10.59}}, "definitions": "A cell's barrier is the highest top on the lowest chain of hops found that takes the guest from its lowest site to a site at least 10 Å away, and counts from the lowest site. The search, in r²SCAN, pulled the guest from the low sites in many directions, ran elastic bands between some of them, converged the saddles that mattered, and relaxed to both sides of each. The other methods were run only at the first site and r²SCAN's one or two highest tops, so they can miss their own highest. It's that atom's own barrier, with no field and no other defect. The charge is the whole cell's, and the barrier has no correction for its images. The film's strain energy is that of its atoms as they stand, with the guest taken away, over the untouched film. Its lasting change compares the last site with the first, each emptied and relaxed. Two of the film's atoms count as bonded up to 0.33 Å over their covalent radii's sum, unless both are Si, Ge, B or P and they share two or more N, O or C neighbours. A bond is listed as broken or made only if their distance also changes by over 0.5 Å, and a metal's contacts with metals, Si or Ge aren't listed.", "this_charge's_mean_energy_over_the_stablest_at_mid-gap_eV": {"r²SCAN": 0.52, "HSE06": 1.03}, "methods_spread_percent_of_r²SCAN's": 3, "methods_agree_on_the_cells'_order": true, "rates": {"about": "log₁₀ of the rate a second of such a move, from each method's mean barrier, with an assumed prefactor of 10¹³ a second, no field, and the film and the charge unchanged. An error of 0.2 eV is 1.5 powers of ten at 400 °C.", "100 °C": {"r²SCAN": -50.7, "r²SCAN+rVV10": -50.7, "PBEsol": -49.4, "HSE06": -50.2, "DD-PBE0": -51.4, "r²SCAN's_slowest_and_fastest_cells": [-61.9, -36.7]}, "400 °C": {"r²SCAN": -22.3, "r²SCAN+rVV10": -22.3, "PBEsol": -21.6, "HSE06": -22.0, "DD-PBE0": -22.7, "r²SCAN's_slowest_and_fastest_cells": [-28.5, -14.6]}}, "by_cell": {"cell 2": {"search": "535 pulls (222 of them drawing together atoms of the film that had lost a bond) and 19 bands met 373 sites and 17 converged saddles, in 27,272 force calls, of which the last 7,441 gained little or nothing.", "r²SCAN": {"lowest_site": {"film's_bonds_changed": {"broken": {"Si–O": 1, "O–H": 2}, "made": {"Si–H": 1}}, "neighbours_Å": "H 1.69, O 1.80, O 1.80, O 1.82", "guest's_Bader_charge_e": 2.19, "cell's_moment_μB": 0, "highest_filled_level": {"over_the_film's_valence_edge_eV": 0.67, "share_on_the_guest": 0.19}, "lowest_empty_level": {"over_the_film's_valence_edge_eV": 4.95, "share_on_the_guest": 0.74}, "film's_strain_energy_eV": 12.96}, "highest_top": {"distance_from_the_lowest_site_Å": 2.3, "film's_bonds_changed_since_then": {"broken": {"Si–H": 1}, "made": {"Si–O": 1}}, "neighbours_Å": "H 1.62, H 1.64, O 1.84, O 2.08, O 2.16", "guest's_Bader_charge_e": 1.82, "cell's_moment_μB": 0, "lowest_empty_level": {"over_the_film's_valence_edge_eV": 4.44, "share_on_the_guest": 0.78}, "film's_strain_energy_eV": 11.89}, "hops": [{"top_eV": 5.55, "top_is": "the highest point of a pull or a band, as no saddle converged", "neighbours_at_the_top_Å": "H 1.62, H 1.64, O 1.84, O 2.08, O 2.16", "next_site_eV": 1.09, "guest_moves_Å": 1.1, "film's_largest_move_Å": 3.9, "lesser_sites_passed": 7}, {"top_eV": 4.45, "next_site_eV": 2.34, "neighbours_there_Å": "H 1.67, O 1.80, O 1.82, O 1.89, H 1.97, O 2.66", "guest_moves_Å": 4.0, "film's_largest_move_Å": 6.4, "lesser_sites_passed": 7}, {"top_eV": 3.49, "neighbours_at_the_top_Å": "H 1.58, H 1.70, O 1.87, O 1.90, O 2.14, O 2.28, O 2.53", "next_site_eV": 2.16, "guest_moves_Å": 1.1, "film's_largest_move_Å": 3.1, "lesser_sites_passed": 1}, {"top_eV": 3.72, "neighbours_at_the_top_Å": "H 1.80, O 1.82, O 2.05, O 2.11", "next_site_eV": 2.61, "neighbours_there_Å": "H 1.72, O 1.80, O 1.85, O 2.24", "guest_moves_Å": 3.8, "film's_largest_move_Å": 5.3, "lesser_sites_passed": 5}, {"top_eV": 3.72, "neighbours_at_the_top_Å": "H 1.68, O 1.83, O 1.85, O 2.32", "next_site_eV": 1.86, "neighbours_there_Å": "O 1.80, O 1.84, O 1.86, O 2.41, Si 2.45", "guest_moves_Å": 0.6, "film's_largest_move_Å": 3.7, "lesser_sites_passed": 2}, {"top_eV": 4.43, "neighbours_at_the_top_Å": "O 1.84, O 1.98, O 2.22, Si 2.24, O 2.24, O 2.32, O 2.35", "next_site_eV": 2.61, "neighbours_there_Å": "O 1.84, O 1.84, O 2.35", "guest_moves_Å": 4.3, "film's_largest_move_Å": 1.8, "lesser_sites_passed": 2}], "film's_bonds_changed_at_the_end": {"broken": {"Si–O": 3, "Si–H": 1}, "made": {"Si–O": 3, "Si–H": 1, "O–H": 1}}, "lasting_change_in_the_film_eV": -6.8}}, "cell 3": {"search": "197 pulls (49 of them drawing together atoms of the film that had lost a bond) and 7 bands met 132 sites and 7 converged saddles, in 10,886 force calls, of which the last 7,814 gained little or nothing.", "r²SCAN": {"lowest_site": {"film's_bonds_changed": {"broken": {"O–H": 2}, "made": {"H–H": 1}}, "neighbours_Å": "O 1.90, O 1.96, O 2.32, O 2.53", "guest's_Bader_charge_e": 1.5, "cell's_moment_μB": 2.0, "guest's_Hirshfeld_moment_μB": 1.78, "highest_filled_level": {"over_the_film's_valence_edge_eV": 4.03, "share_on_the_guest": 0.85}, "lowest_empty_level": {"over_the_film's_valence_edge_eV": 5.88, "share_on_the_guest": 0.79}, "film's_strain_energy_eV": 7.16}, "highest_top": {"distance_from_the_lowest_site_Å": 8.4, "film's_bonds_changed_since_then": {"made": {"O–H": 1}}, "neighbours_Å": "O 2.13, O 2.14, O 2.24", "guest's_Bader_charge_e": 1.64, "cell's_moment_μB": 2.0, "guest's_Hirshfeld_moment_μB": 1.85, "lowest_empty_level": {"over_the_film's_valence_edge_eV": 3.29, "share_on_the_guest": 0.82}, "film's_strain_energy_eV": 9.59}, "hops": [{"top_eV": 0.64, "top_is": "the highest point of a pull or a band, as no saddle converged", "neighbours_at_the_top_Å": "O 1.95, O 1.97, O 2.46, O 2.65", "next_site_eV": 0.14, "neighbours_there_Å": "H 1.95, O 1.95, O 2.04, O 2.35, O 2.45", "guest_moves_Å": 0.3, "film's_largest_move_Å": 1.3}, {"top_eV": 1.27, "next_site_eV": 1.1, "neighbours_there_Å": "O 1.98, H 2.01, O 2.18, H 2.20, O 2.25, O 2.32", "guest_moves_Å": 2.3, "film's_largest_move_Å": 1.3, "lesser_sites_passed": 4}, {"top_eV": 3.58, "top_is": "the highest point of a pull or a band, as no saddle converged", "neighbours_at_the_top_Å": "O 1.97, O 2.04, O 2.13, O 2.37, O 2.61", "next_site_eV": 3.31, "neighbours_there_Å": "O 1.94, O 2.08, O 2.10, O 2.15", "guest_moves_Å": 3.9, "film's_largest_move_Å": 1.7, "lesser_sites_passed": 2}, {"top_eV": 4.4, "top_is": "the highest point of a pull or a band, as no saddle converged", "next_site_eV": 4.17, "neighbours_there_Å": "O 2.07, O 2.18, O 2.24, O 2.25, O 2.50, O 2.73", "guest_moves_Å": 2.0, "film's_largest_move_Å": 1.1, "lesser_sites_passed": 1}, {"neighbours_at_the_top_Å": "O 2.13, O 2.14, O 2.24", "next_site_eV": 2.37, "neighbours_there_Å": "O 1.85, O 2.14, O 2.18", "guest_moves_Å": 2.3, "film's_largest_move_Å": 1.5, "lesser_sites_passed": 1}, {"top_eV": 2.79, "neighbours_at_the_top_Å": "O 1.84, O 2.25, O 2.44, O 2.86", "next_site_eV": 2.25, "neighbours_there_Å": "O 1.90, O 2.29, O 2.38, O 2.42, O 2.42", "guest_moves_Å": 2.0, "film's_largest_move_Å": 0.4}], "film's_bonds_changed_at_the_end": {"broken": {"Si–O": 1, "O–H": 1}, "made": {"Si–O": 1, "O–H": 1}}, "lasting_change_in_the_film_eV": 1.29}}}, "doubts": ["Some of these results are doubtful; see the notes after them."], "notes_on_the_results": {"doubts": ["The search in cell 1 was still finding lower chains or sites near its end.", "The highest top in cell 2 is the highest point of a pull or a band, as no saddle converged, so it's rough.", "In cell 3 the guest leaves the film damaged, so a lower way probably exists, which may be a collective one."]}, "run_times": ["further relaxations at one charge, in r²SCAN at the searches' cutoff, in our DFT code, 3 runs (118 atoms): 123 to 171 s each on one H100.", "a stretch of the search for hops, in r²SCAN at the searches' cutoff, in our DFT code, 9 runs (118 atoms): 407 to 4,226 s each on one H100.", "searches for saddles and their ends with a learned potential, and not DFT, 6 runs (118 atoms): 780 to 992 s each on one shared H100.", "saddles from proposed paths, in r²SCAN at the searches' cutoff, in our DFT code (118 atoms): 718 s on one H100.", "bands that could complete a lower chain, in r²SCAN at the searches' cutoff, in our DFT code, 4 runs (118 atoms): 56 to 209 s each on one H100.", "single points in r²SCAN, with the search for lower states, in our DFT code, 12 runs (117 to 118 atoms): 198 to 1,183 s each on 8 vCPUs (AMD EPYC 9755).", "single points in r²SCAN, then r²SCAN+rVV10, then PBEsol, with the search for lower states, in our DFT code, 6 runs (118 atoms): 241 to 723 s each on 8 vCPUs (AMD EPYC 9755).", "single points in HSE06, then DD-PBE0, with the search for lower states, in our DFT code, 6 runs (118 atoms): 33 to 59 s each on one H100.", "relaxations of the film with the guest taken out, in r²SCAN at the searches' cutoff, in our DFT code, 3 runs (117 atoms): 403 to 863 s each on 4 vCPUs (AMD EPYC 9755)."]}